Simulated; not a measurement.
{"formula": "Ba5V5O14", "space_group": "C2/m", "property": "electric field gradients and quadrupole couplings", "method": {"name": "r²SCAN+U (U = 1 eV on V)", "program": "dft", "known_error": "In our tests on 74 crystals, none a known magnet or with a U, 83 quadrupole couplings lay typically 10% from the measured ones, but small ones can be far off, and in four salts with nearly degenerate d orbitals Fe's Mössbauer splittings were mostly 1.6 to 3 times too large."}, "notes": ["The gradients are for atoms at rest. Vzz is the tensor's principal value of largest size. A coupling is the size of eQVzz/h, for the isotope's tabulated quadrupole moment Q (Stone, IAEA, INDC(NDS)-0833, 2021). A site's number counts its element's sites in the structure's order.", "The gradients are those of the magnetic state, whose order, uneven filling of the orbitals or slight distortion can give a site a gradient or an asymmetry that the structure's symmetry forbids. Where it makes a site's atoms differ, the largest is given. An NQR line leaves out the hyperfine field of that order, which would split it.", "The remaining notes are on the crystal's structure and ground state.", "In our tests on oxides, the gap in r²SCAN with a U missed measured ones by 0.5 eV on average, and was about as often too wide as too narrow.", "r²SCAN+U can choose the wrong magnetic order, or give one to a crystal that really has none.", "With a U, an order of the d orbitals can distort a crystal far more than it really does."], "caution": "Some of these results are doubtful; see the notes after them.", "values": {"sites": {"Ba1": {"Vzz_1e21_V_per_m2": -16.9, "asymmetry": 0.01, "isotope": "137Ba", "quadrupole_coupling_size_MHz": 96.7, "highest_NQR_line_MHz": 48.4}, "Ba2": {"Vzz_1e21_V_per_m2": 9.09, "asymmetry": 0.22, "isotope": "137Ba", "quadrupole_coupling_size_MHz": 51.9, "highest_NQR_line_MHz": 26.1}, "Ba3": {"Vzz_1e21_V_per_m2": -10.8, "asymmetry": 0.03, "isotope": "137Ba", "quadrupole_coupling_size_MHz": 61.4, "highest_NQR_line_MHz": 30.7}, "V1": {"Vzz_1e21_V_per_m2": 6.69, "asymmetry": 0.0, "Vzz_axis": "at 45° to its shortest bond (to O)", "isotope": "51V", "quadrupole_coupling_size_MHz": 8.42, "highest_NQR_line_MHz": 1.8}, "V2": {"Vzz_1e21_V_per_m2": -0.65, "asymmetry": 0.04, "Vzz_axis": "along c", "isotope": "51V", "quadrupole_coupling_size_MHz": 0.82, "highest_NQR_line_MHz": 0.176}, "V3": {"Vzz_1e21_V_per_m2": -1.92, "asymmetry": 0.01, "Vzz_axis": "along c (towards a neighbouring O)", "isotope": "51V", "quadrupole_coupling_size_MHz": 2.41, "highest_NQR_line_MHz": 0.517}, "O1": {"Vzz_1e21_V_per_m2": -3.16, "asymmetry": 0.43, "isotope": "17O", "quadrupole_coupling_size_MHz": 1.96, "highest_NQR_line_MHz": 0.568}, "O2": {"Vzz_1e21_V_per_m2": 2.14, "asymmetry": 0.6, "isotope": "17O", "quadrupole_coupling_size_MHz": 1.33, "highest_NQR_line_MHz": 0.375}, "O3": {"Vzz_1e21_V_per_m2": 0.4, "asymmetry": 0.16, "isotope": "17O", "quadrupole_coupling_size_MHz": 0.248, "highest_NQR_line_MHz": 0.074}, "O4": {"Vzz_1e21_V_per_m2": -1.69, "asymmetry": 0.88, "isotope": "17O", "quadrupole_coupling_size_MHz": 1.05, "highest_NQR_line_MHz": 0.282}, "O5": {"Vzz_1e21_V_per_m2": 2.15, "asymmetry": 0.58, "isotope": "17O", "quadrupole_coupling_size_MHz": 1.33, "highest_NQR_line_MHz": 0.377}}}, "structure": {"cell": {"a": 10.06, "b": 5.773, "c": 12.056, "beta": 90.17}, "sites": [["Ba", "2a", 0, 0, 0], ["Ba", "4i", 0.3331, 0, 0.5701], ["Ba", "4i", 0.3337, 0, 0.2395], ["V", "2c", 0, 0, 0.5], ["V", "4i", 0.0019, 0, 0.2873], ["V", "4i", 0.3324, 0, 0.8689], ["O", "4i", 0.1545, 0, 0.3963], ["O", "4i", 0.1696, 0, 0.816], ["O", "4i", 0.3332, 0, 0.009], ["O", "8j", 0.0761, 0.2268, 0.6016], ["O", "8j", 0.0861, 0.2554, 0.1839]], "relaxed_in": "r²SCAN+U (U = 1 eV on V)", "starting_structure": "a calculated one from the Materials Project"}, "ground_state": {"method": "r²SCAN+U", "program": "dft", "energy_above_hull_meV_per_atom": 3, "magnetic_order": "ferromagnetic", "kind_of_order_is_decided_in_this_method": false}, "notes_on_the_results": {"notes": ["By Löwdin's projections, V1's d orbitals hold 3.26 electrons, and dxy + dx²−y² − (dxz + dyz)/2 − dz² is +0.48, with z along the axis of Vzz; V2's d orbitals hold 3.48 electrons, and dxy + dx²−y² − (dxz + dyz)/2 − dz² is +0.06, with z along the axis of Vzz; V3's d orbitals hold 3.31 electrons, and dxy + dx²−y² − (dxz + dyz)/2 − dz² is −0.05, with z along the axis of Vzz. These counts move charge from anions to cations, so they compare only between sites with like neighbours, and to about 0.03 electron. A positive imbalance makes Vzz more positive, but uneven p orbitals, which aren't counted, often outweigh it.", "Where the asymmetry is near 1, Vzz's sign and axis say little.", "The remaining notes are on the crystal's structure and ground state.", "The crystal's structure is within 0.1 Å of space group P-3m1.", "The crystal's relaxation began in space group P-3m1 with 24 atoms in the primitive cell, and didn't keep that symmetry.", "The lowest calculated mixture of competing phases rests on the fitted energy of V, with which that metal's compounds are usually off by 0.1 eV for each of its atoms, and seldom by over 0.3. Alloys and other metal-rich compounds of V are left out in r²SCAN+U, and one of them might lower the mixture.", "The magnetic order is undecided, since the lowest states are too close to rank with confidence.", "The electrons with a U may settle in several states, and this is the lowest that a search found in this cell."]}, "run_times": {"this_property": ["r²SCAN+U single point with electric field gradients (24 atoms, 120 k-points, spin-polarised): 29 s on 16 vCPUs (AMD EPYC).", "r²SCAN+U single point (24 atoms, 120 k-points, spin-polarised): 34 s on 16 vCPUs (AMD EPYC).", "Together these used 17 vCPU-minutes."]}}